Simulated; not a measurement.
{"formula": "ZnSc2S4", "space_group": "Fd-3m", "property": "self-trapping of a carrier as a small polaron", "of": {"carrier": "hole"}, "method": {"name": "r²SCAN supercell at one k-point, searched from several distortions in PBEsol, with the carrier's self-interaction avoided by taking its energy from an orbital of the distorted, neutral cell and its forces from a run with a twentieth of it", "program": "VASP 6.6.1, with our DFT code for the permittivities", "known_error": "In 34 cases in oxides and halides, of which only three were free holes, it agreed with measurement on whether a carrier traps itself."}, "notes": ["The supercell has 56 atoms, and its images lie 10.5 Å apart. In that cell, at one mean-value k-point, away from Γ, VASP relaxed three starting distortions with PBEsol, in which none bound the hole, and then the likeliest of them with r²SCAN. In r²SCAN, at that k-point, the undistorted cell's highest filled orbital is 88% on S and 7% on Sc, counting only what lies within spheres about the atoms.", "A starting distortion around a single atom was calculated for S, and for no other element."], "caution": "The crystal's structure or ground state is in some doubt; see the notes after the results.", "values": {"trapping_energy_eV": 0.0}, "structure": {"origin_choice": 2, "cell": {"a": 10.491}, "sites": [["Zn", "8a", 0.125, 0.125, 0.125], ["Sc", "16d", 0.5, 0.5, 0.5], ["S", "32e", 0.2545, 0.2545, 0.2545]], "relaxed_in": "r²SCAN", "starting_structure": "a calculated one from the Materials Project"}, "ground_state": {"method": "r²SCAN", "program": "our DFT code", "energy_above_hull_meV_per_atom": 3, "magnetic_order": "none"}, "notes_on_the_results": {"notes": ["No self-trapped hole was found. From the likeliest starting structure it spread too far to count as localised in both functionals, even when the forces that it exerts on the atoms were artificially increased. So the trapping energy is given as 0. A large polaron, wider than the cell, isn't ruled out.", "The remaining notes are on the crystal's structure and ground state.", "Learned potentials relaxed some other structures of this formula and put them higher, and DFT didn't calculate them, so one may still be lower.", "At its size, the gap in r²SCAN is typically 20 to 40% too narrow, by our tests, and can be under half the real one."]}, "run_times": {"this_property": ["Our DFT code, r²SCAN single point (14 atoms, 3×3×3 k-mesh): 7 s on 4 vCPUs (AMD EPYC).", "Our DFT code, r²SCAN DFPT Γ-point phonons, permittivity and Born charges with their ground state (14 atoms, 5×5×5 k-mesh, further k-points of its own for the field's response): 49 s on 16 vCPUs (AMD EPYC).", "pydefect, finite-size charge corrections, 2 runs: 2 to 3 s each on 4 vCPUs (Intel Xeon)."]}}